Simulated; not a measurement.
{"formula": "AgSn", "space_group": "P2_1/m", "property": "Mössbauer parameters", "of": {"nucleus": "119Sn"}, "method": {"name": "r²SCAN", "program": "dft", "known_error": "In our tests its isomer shifts missed 27 measured ones by 0.12 mm/s on average, and its splittings were typically a quarter off, and too large for tin(II)."}, "notes": ["The parameters are for atoms at rest. Velocities are for the γ ray of 23.87 keV. The splitting has the sign of eQVzz, for the excited level's tabulated quadrupole moment Q of −132 mb (Stone, IAEA, INDC(NDS)-0833, 2021).", "The isomer shift is against CaSnO₃ or SnO₂, from the density at the nucleus by a straight line that is fitted to the measured shifts of 27 sites. How well it ranks similar crystals hasn't been tested.", "Spin–orbit coupling is left out, which can move the gradients at and beside Sn. In our tests it moved some heavy elements' by next to nothing, and Bi's in Bi₂Se₃ by over half.", "The remaining notes are on the crystal's structure and ground state.", "r²SCAN puts grey tin, the reference for Sn, about 0.1 eV per atom too far below white tin, the metal (against the real difference in Mehl et al., arXiv:2010.07168). So a metal's formation energy can be about 0.1 eV too high for each Sn atom, as our fit to measured intermetallics also finds, with a wide scatter. That changes its energy above the hull only where elemental Sn is a competing phase."], "caution": "The crystal's structure or ground state is in some doubt; see the notes after the results.", "structure": {"cell": {"a": 4.752, "b": 3.288, "c": 5.979, "beta": 109.86}, "sites": [["Ag", "2e", 0.1951, 0.25, 0.1887], ["Sn", "2e", 0.2655, 0.25, 0.7069]], "relaxed_in": "r²SCAN", "starting_structure": "a calculated one from the Alexandria database"}, "values": {"sites": {"Sn": {"isomer_shift_mm_per_s": 2.53, "quadrupole_splitting_mm_per_s": 0.77, "Vzz_1e21_V_per_m2": -9.24, "asymmetry": 0.05, "Vzz_axis": "at 47° to its shortest bond (to Ag)"}}}, "ground_state": {"method": "r²SCAN", "program": "dft", "energy_above_hull_meV_per_atom": 115, "magnetic_order": "none"}, "notes_on_the_results": {"notes": ["By Löwdin's projections, Sn's valence shell holds 1.68 s and 2.72 p electrons, of which the p orbital along the axis of Vzz holds 1.06 electrons, and the two across it 0.83 each on average. These counts move charge from anions to cations, so they compare only between sites with like neighbours, and to about 0.03 electron. In our tests such counts followed large changes of a gradient, but not always those of about 10%. In a few test crystals an s electron was worth about +3.6 mm/s of shift, and a p electron −0.4.", "The remaining notes are on the crystal's structure and ground state.", "Another structure of this formula, one built by analogy with a form of AuSn, in space group P6_3/mmc, lies 16 meV per atom below the crystal."]}, "run_times": {"this_property": ["r²SCAN single point with electric field gradients, 2 runs (4 atoms): 28 s (4,420 k-points) and 77 s (11,232 k-points) on 16 vCPUs (Intel Xeon).", "r²SCAN single point (4 atoms, 2,400 k-points): 28 s on 16 vCPUs (Intel Xeon).", "Together these used 35 vCPU-minutes."]}}